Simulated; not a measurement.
{"material": "amorphous Hf₀.₅La₀.₅O₁.₅N₀.₁₇ on 4H-SiC", "family": "amorphous insulators on GaN and silicon carbide", "design": {"channel": "4H-SiC", "host": "La", "guest": "Hf", "share": 0.5, "nitrogen": 0.1}, "what": "one periodic stack of amorphous Hf₀.₅La₀.₅O₁.₅N₀.₁₇ and 4H-SiC(0001), with two interfaces", "formula": "Hf17La17C120H24N7O61Si120", "method": "Quenched from the melt with the learned potential PET-MAD, and partly relaxed in r²SCAN with the channel's inner planes held. The barriers use this stack's line-up, HSE06 edges for the channel, and dielectric-dependent PBE0 edges for the vibrating glass. The channel is two mirrored halves, whose backs are capped with hydrogen and face each other across a gap.", "check_against_measurements": {"summary": "Barriers for holes were compared with 18 photoemission values from three groups, mostly of simple oxides on GaN. A change of insulator within one group's values was 0.63 eV off, against 1.03 eV for predicting no change, but among the metal oxides alone it was hardly better than predicting no change. Barriers for electrons failed the same check (1.6 eV off, no better than no change), and oxynitrides, the interface's own dipole and the other properties are unchecked.", "properties": {"barrier for holes": {"bar": "missed, with an error in a change of 0.63 eV, where 0.5 was allowed and predicting no change gives 1.03", "least_change_taken_as_resolved": "0.65 eV"}}, "failed": {"barrier for electrons": "an error in a change of 1.63 eV, against a bar of 0.50 and 1.60 for predicting no change"}}, "known_limit": "Against 12 measured cases on GaN and SiC, ten of this method's conduction edges were within about 0.8 eV, as often high as low. MgO's was about 3 eV too low, and that of an oxide of Al and Ti 1.5 eV too high. So a change in the barrier for electrons between insulators was no better than predicting none.", "caveats": ["By our own rule, a cell is partly crystallised if its cations' strongest Bragg peak is over half a perfect crystal's. Glassy ones have 0.15 to 0.4 of it, and some lie between.", "The hybrid's gaps of these glasses can miss those of real films by about 2 eV either way. Silica's is 9.9 eV against a measured 8.9 (Afanas'ev and Stesmans, 2000), and MgO's barriers on GaN are 2.3 eV for holes and 0.1 for electrons, against a measured 1.2 and 2.8 (Supardan and colleagues, 2019)."], "against_photoemission": "This very pair wasn't compared. In the check's Al₂Hf₂O₇ on 4H-SiC, the insulator's conduction edge over the channel's valence edge is 0.24 eV below one group's measured value, and the barrier for holes is 1.01 eV above one group's measured value. In the check's HfO₂ on 4H-SiC, the insulator's conduction edge over the channel's valence edge is 0.23 eV above one group's measured value, and the barrier for holes is 0.57 eV above one group's measured value. Nitrogen moves the valence edge, and this design may miss by another amount.", "quench_ps": 13.8, "partly_crystallised": false, "strongest_bragg_peak_of_the_cations": 0.282, "barriers_ev": {"electrons": -0.36, "holes": 2.15}, "r2scan_gap_at_one_k_point_ev": 2.111, "largest_force_left_ev_angstrom": 0.124, "structure_from_learned_potential": {"lattice_angstrom": [[9.228, 5.328, 0.0], [-9.228, 5.328, 0.0], [0.0, 0.0, 45.431]], "sites_fractional": [["Si", 0.9988, 0.505, 0.6039], ["Si", 0.1659, 0.8347, 0.6024], ["Si", 0.9989, 0.0009, 0.6034], ["Si", 0.1645, 0.3389, 0.6069], ["Si", 0.3341, 0.6724, 0.6044], ["Si", 0.3315, 0.171, 0.6041], ["Si", 0.4986, 0.5048, 0.6025], ["Si", 0.6667, 0.8323, 0.6034], ["Si", 0.5053, 0.0016, 0.6029], ["Si", 0.6666, 0.335, 0.6038], ["Si", 0.834, 0.6691, 0.6019], ["Si", 0.834, 0.1686, 0.6047], ["C", 0.1664, 0.6685, 0.5895], ["C", 0.3354, 0.0032, 0.5905], ["C", 0.1658, 0.1712, 0.5903], ["C", 0.3313, 0.503, 0.5903], ["C", 0.5012, 0.8345, 0.5892], ["C", 0.4998, 0.336, 0.5901], ["C", 0.6672, 0.6678, 0.5888], ["C", 0.8322, 0.0018, 0.5898], ["C", 0.6687, 0.1701, 0.5899], ["C", 0.8321, 0.5009, 0.5892], ["C", 0.0003, 0.835, 0.5888], ["C", 0.9988, 0.3368, 0.5909], ["Si", 0.1666, 0.6666, 0.5479], ["Si", 0.3336, 0.0006, 0.5482], ["Si", 0.1665, 0.1681, 0.5486], ["Si", 0.3323, 0.5001, 0.5485], ["Si", 0.5001, 0.8332, 0.5479], ["Si", 0.4998, 0.3336, 0.5481], ["Si", 0.6666, 0.6669, 0.5475], ["Si", 0.8331, 0.0006, 0.5482], ["Si", 0.6674, 0.1674, 0.548], ["Si", 0.833, 0.4997, 0.5477], ["Si", 0.0, 0.8337, 0.5475], ["Si", 0.0, 0.3338, 0.5487], ["C", 0.1667, 0.5, 0.534], ["C", 0.3333, 0.8333, 0.534], ["C", 0.1667, 1.0, 0.534], ["C", 0.3333, 0.3333, 0.534], ["C", 0.5, 0.6667, 0.534], ["C", 0.5, 0.1667, 0.534], ["C", 0.6667, 0.5, 0.534], ["C", 0.8333, 0.8333, 0.534], ["C", 0.6667, 1.0, 0.534], ["C", 0.8333, 0.3333, 0.534], ["C", 0.0, 0.6667, 0.534], ["C", 0.0, 0.1667, 0.534], ["Si", 0.1667, 0.5, 0.4924], ["Si", 0.3333, 0.8333, 0.4924], ["Si", 0.1667, 1.0, 0.4924], ["Si", 0.3333, 0.3333, 0.4924], ["Si", 0.5, 0.6667, 0.4924], ["Si", 0.5, 0.1667, 0.4924], ["Si", 0.6667, 0.5, 0.4924], ["Si", 0.8333, 0.8333, 0.4924], ["Si", 0.6667, 1.0, 0.4924], ["Si", 0.8333, 0.3333, 0.4924], ["Si", 0.0, 0.6667, 0.4924], ["Si", 0.0, 0.1667, 0.4924], ["C", 0.1667, 0.6667, 0.4785], ["C", 0.3333, 0.0, 0.4785], ["C", 0.1667, 0.1667, 0.4785], ["C", 0.3333, 0.5, 0.4785], ["C", 0.5, 0.8333, 0.4785], ["C", 0.5, 0.3333, 0.4785], ["C", 0.6667, 0.6667, 0.4785], ["C", 0.8333, 0.0, 0.4785], ["C", 0.6667, 0.1667, 0.4785], ["C", 0.8333, 0.5, 0.4785], ["C", 0.0, 0.8333, 0.4785], ["C", 0.0, 0.3333, 0.4785], ["Si", 0.1667, 0.6667, 0.4369], ["Si", 0.3333, 0.0, 0.4369], ["Si", 0.1667, 0.1667, 0.4369], ["Si", 0.3333, 0.5, 0.4369], ["Si", 0.5, 0.8333, 0.4369], ["Si", 0.5, 0.3333, 0.4369], ["Si", 0.6667, 0.6667, 0.4369], ["Si", 0.8333, 0.0, 0.4369], ["Si", 0.6667, 0.1667, 0.4369], ["Si", 0.8333, 0.5, 0.4369], ["Si", 0.0, 0.8333, 0.4369], ["Si", 0.0, 0.3333, 0.4369], ["C", 1.0, 0.5, 0.4232], ["C", 0.1667, 0.8333, 0.4232], ["C", 0.0, 0.0, 0.4232], ["C", 0.1667, 0.3333, 0.4232], ["C", 0.3333, 0.6667, 0.4232], ["C", 0.3333, 0.1667, 0.4232], ["C", 0.5, 0.5, 0.4232], ["C", 0.6667, 0.8333, 0.4232], ["C", 0.5, 1.0, 0.4232], ["C", 0.6667, 0.3333, 0.4232], ["C", 0.8333, 0.6667, 0.4232], ["C", 0.8333, 0.1667, 0.4232], ["Si", 1.0, 0.5, 0.3815], ["Si", 0.1667, 0.8333, 0.3815], ["Si", 0.0, 0.0, 0.3815], ["Si", 0.1667, 0.3333, 0.3815], ["Si", 0.3333, 0.6667, 0.3815], ["Si", 0.3333, 0.1667, 0.3815], ["Si", 0.5, 0.5, 0.3815], ["Si", 0.6667, 0.8333, 0.3815], ["Si", 0.5, 1.0, 0.3815], ["Si", 0.6667, 0.3333, 0.3815], ["Si", 0.8333, 0.6667, 0.3815], ["Si", 0.8333, 0.1667, 0.3815], ["C", 0.1667, 0.6667, 0.3676], ["C", 0.3333, 0.0, 0.3676], ["C", 0.1667, 0.1667, 0.3676], ["C", 0.3333, 0.5, 0.3676], ["C", 0.5, 0.8333, 0.3676], ["C", 0.5, 0.3333, 0.3676], ["C", 0.6667, 0.6667, 0.3676], ["C", 0.8333, 0.0, 0.3676], ["C", 0.6667, 0.1667, 0.3676], ["C", 0.8333, 0.5, 0.3676], ["C", 0.0, 0.8333, 0.3676], ["C", 0.0, 0.3333, 0.3676], ["H", 0.1667, 0.6667, 0.3441], ["H", 0.3333, 0.0, 0.3441], ["H", 0.1667, 0.1667, 0.3441], ["H", 0.3333, 0.5, 0.3441], ["H", 0.5, 0.8333, 0.3441], ["H", 0.5, 0.3333, 0.3441], ["H", 0.6667, 0.6667, 0.3441], ["H", 0.8333, 0.0, 0.3441], ["H", 0.6667, 0.1667, 0.3441], ["H", 0.8333, 0.5, 0.3441], ["H", 0.0, 0.8333, 0.3441], ["H", 0.0, 0.3333, 0.3441], ["Si", 0.9984, 0.4966, 0.9997], ["Si", 0.1621, 0.8315, 0.9984], ["Si", 0.0063, 0.0091, 1.0], ["Si", 0.1726, 0.3403, 0.0015], ["Si", 0.3399, 0.6723, 0.0002], ["Si", 0.3376, 0.1737, 0.998], ["Si", 0.5028, 0.5075, 0.0021], ["Si", 0.6752, 0.8346, 0.0006], ["Si", 0.5013, 0.0005, 0.9996], ["Si", 0.6698, 0.3341, 0.9998], ["Si", 0.8307, 0.6626, 0.9999], ["Si", 0.8332, 0.1646, 0.0004], ["C", 0.1666, 0.6663, 0.0125], ["C", 0.3323, 0.0013, 0.012], ["C", 0.1729, 0.1723, 0.014], ["C", 0.3364, 0.5056, 0.0151], ["C", 0.5063, 0.8371, 0.0137], ["C", 0.5042, 0.337, 0.0131], ["C", 0.6697, 0.6683, 0.0152], ["C", 0.8378, 0.003, 0.0143], ["C", 0.6672, 0.1676, 0.0136], ["C", 0.8347, 0.4983, 0.0139], ["C", 0.9986, 0.8352, 0.0128], ["C", 0.0006, 0.3327, 0.0138], ["Si", 0.1664, 0.6666, 0.0548], ["Si", 0.3327, 0.0002, 0.0545], ["Si", 0.168, 0.1673, 0.0554], ["Si", 0.3338, 0.5012, 0.056], ["Si", 0.5011, 0.834, 0.0553], ["Si", 0.5007, 0.3335, 0.0552], ["Si", 0.6673, 0.6672, 0.056], ["Si", 0.8342, 0.0005, 0.0556], ["Si", 0.6666, 0.1669, 0.0554], ["Si", 0.8335, 0.4995, 0.0555], ["Si", 0.9998, 0.8338, 0.0548], ["Si", 0.9999, 0.3332, 0.0555], ["C", 0.1667, 0.5, 0.0692], ["C", 0.3333, 0.8333, 0.0692], ["C", 0.1667, 1.0, 0.0692], ["C", 0.3333, 0.3333, 0.0692], ["C", 0.5, 0.6667, 0.0692], ["C", 0.5, 0.1667, 0.0692], ["C", 0.6667, 0.5, 0.0692], ["C", 0.8333, 0.8333, 0.0692], ["C", 0.6667, 1.0, 0.0692], ["C", 0.8333, 0.3333, 0.0692], ["C", 0.0, 0.6667, 0.0692], ["C", 0.0, 0.1667, 0.0692], ["Si", 0.1667, 0.5, 0.1108], ["Si", 0.3333, 0.8333, 0.1108], ["Si", 0.1667, 1.0, 0.1108], ["Si", 0.3333, 0.3333, 0.1108], ["Si", 0.5, 0.6667, 0.1108], ["Si", 0.5, 0.1667, 0.1108], ["Si", 0.6667, 0.5, 0.1108], ["Si", 0.8333, 0.8333, 0.1108], ["Si", 0.6667, 1.0, 0.1108], ["Si", 0.8333, 0.3333, 0.1108], ["Si", 0.0, 0.6667, 0.1108], ["Si", 0.0, 0.1667, 0.1108], ["C", 0.1667, 0.6667, 0.1247], ["C", 0.3333, 0.0, 0.1247], ["C", 0.1667, 0.1667, 0.1247], ["C", 0.3333, 0.5, 0.1247], ["C", 0.5, 0.8333, 0.1247], ["C", 0.5, 0.3333, 0.1247], ["C", 0.6667, 0.6667, 0.1247], ["C", 0.8333, 0.0, 0.1247], ["C", 0.6667, 0.1667, 0.1247], ["C", 0.8333, 0.5, 0.1247], ["C", 0.0, 0.8333, 0.1247], ["C", 0.0, 0.3333, 0.1247], ["Si", 0.1667, 0.6667, 0.1663], ["Si", 0.3333, 0.0, 0.1663], ["Si", 0.1667, 0.1667, 0.1663], ["Si", 0.3333, 0.5, 0.1663], ["Si", 0.5, 0.8333, 0.1663], ["Si", 0.5, 0.3333, 0.1663], ["Si", 0.6667, 0.6667, 0.1663], ["Si", 0.8333, 0.0, 0.1663], ["Si", 0.6667, 0.1667, 0.1663], ["Si", 0.8333, 0.5, 0.1663], ["Si", 0.0, 0.8333, 0.1663], ["Si", 0.0, 0.3333, 0.1663], ["C", 1.0, 0.5, 0.18], ["C", 0.1667, 0.8333, 0.18], ["C", 0.0, 0.0, 0.18], ["C", 0.1667, 0.3333, 0.18], ["C", 0.3333, 0.6667, 0.18], ["C", 0.3333, 0.1667, 0.18], ["C", 0.5, 0.5, 0.18], ["C", 0.6667, 0.8333, 0.18], ["C", 0.5, 1.0, 0.18], ["C", 0.6667, 0.3333, 0.18], ["C", 0.8333, 0.6667, 0.18], ["C", 0.8333, 0.1667, 0.18], ["Si", 1.0, 0.5, 0.2217], ["Si", 0.1667, 0.8333, 0.2217], ["Si", 0.0, 0.0, 0.2217], ["Si", 0.1667, 0.3333, 0.2217], ["Si", 0.3333, 0.6667, 0.2217], ["Si", 0.3333, 0.1667, 0.2217], ["Si", 0.5, 0.5, 0.2217], ["Si", 0.6667, 0.8333, 0.2217], ["Si", 0.5, 1.0, 0.2217], ["Si", 0.6667, 0.3333, 0.2217], ["Si", 0.8333, 0.6667, 0.2217], ["Si", 0.8333, 0.1667, 0.2217], ["C", 0.1667, 0.6667, 0.2356], ["C", 0.3333, 0.0, 0.2356], ["C", 0.1667, 0.1667, 0.2356], ["C", 0.3333, 0.5, 0.2356], ["C", 0.5, 0.8333, 0.2356], ["C", 0.5, 0.3333, 0.2356], ["C", 0.6667, 0.6667, 0.2356], ["C", 0.8333, 0.0, 0.2356], ["C", 0.6667, 0.1667, 0.2356], ["C", 0.8333, 0.5, 0.2356], ["C", 0.0, 0.8333, 0.2356], ["C", 0.0, 0.3333, 0.2356], ["H", 0.1667, 0.6667, 0.2591], ["H", 0.3333, 0.0, 0.2591], ["H", 0.1667, 0.1667, 0.2591], ["H", 0.3333, 0.5, 0.2591], ["H", 0.5, 0.8333, 0.2591], ["H", 0.5, 0.3333, 0.2591], ["H", 0.6667, 0.6667, 0.2591], ["H", 0.8333, 0.0, 0.2591], ["H", 0.6667, 0.1667, 0.2591], ["H", 0.8333, 0.5, 0.2591], ["H", 0.0, 0.8333, 0.2591], ["H", 0.0, 0.3333, 0.2591], ["La", 0.8814, 0.8338, 0.7218], ["O", 0.1018, 0.6027, 0.6945], ["O", 0.6684, 0.3435, 0.6407], ["O", 0.1606, 0.8308, 0.6389], ["La", 0.6048, 0.8983, 0.9285], ["N", 0.3652, 0.3569, 0.908], ["O", 0.5068, 0.5173, 0.6391], ["La", 0.1347, 0.9476, 0.8626], ["O", 0.5087, 0.1054, 0.8209], ["O", 0.8296, 0.1673, 0.6412], ["O", 0.4401, 0.6328, 0.7958], ["O", 0.6621, 0.1492, 0.9092], ["La", 0.8988, 0.709, 0.7971], ["O", 0.7761, 0.2094, 0.843], ["Hf", 0.7014, 0.286, 0.8099], ["O", 0.0564, 0.8439, 0.7567], ["Hf", 0.4935, 0.9109, 0.8119], ["O", 0.1274, 0.3415, 0.7069], ["O", 0.6887, 0.9119, 0.8077], ["O", 0.0254, 0.1201, 0.7729], ["Hf", 0.5228, 0.3905, 0.9401], ["O", 0.148, 0.8232, 0.9623], ["O", 0.5045, 0.5197, 0.966], ["La", 0.9008, 0.82, 0.9315], ["O", 0.1139, 0.5799, 0.7752], ["O", 0.4492, 0.8798, 0.7688], ["La", 0.1861, 0.5403, 0.9314], ["N", 0.7828, 0.9009, 0.8973], ["O", 0.7857, 0.6935, 0.8452], ["Hf", 0.4946, 0.4801, 0.7969], ["O", 0.8204, 0.1593, 0.9641], ["La", 0.9893, 0.2652, 0.8687], ["O", 0.1814, 0.515, 0.863], ["La", 0.2263, 0.0747, 0.7768], ["O", 0.1112, 0.8705, 0.6955], ["O", 0.3577, 0.3459, 0.7685], ["La", 0.3552, 0.0039, 0.6683], ["O", 0.5195, 0.6488, 0.8671], ["Hf", 0.5796, 0.1342, 0.8686], ["O", 0.672, 0.9143, 0.7335], ["La", 0.2165, 0.761, 0.7332], ["O", 0.9011, 0.4267, 0.898], ["La", 0.3339, 0.5336, 0.6743], ["O", 0.9983, 0.7327, 0.8888], ["Hf", 0.5979, 0.0715, 0.7405], ["O", 0.5614, 0.9223, 0.8589], ["O", 0.5005, 0.4087, 0.6946], ["La", 0.6235, 0.3991, 0.733], ["O", 0.3503, 0.6795, 0.9644], ["O", 0.9818, 0.4721, 0.9629], ["Hf", 0.4992, 0.4489, 0.8732], ["O", 0.1312, 0.0309, 0.9107], ["O", 0.6326, 0.349, 0.8594], ["La", 0.1621, 0.3899, 0.7543], ["O", 0.1846, 0.3562, 0.9657], ["O", 0.6737, 0.5161, 0.9038], ["O", 0.9044, 0.0174, 0.6955], ["O", 0.4659, 0.1511, 0.7515], ["Hf", 0.7335, 0.8541, 0.856], ["Hf", 0.8403, 0.547, 0.8736], ["Hf", 0.1712, 0.2047, 0.9353], ["O", 0.6632, 0.6502, 0.7613], ["O", 0.4465, 0.9375, 0.7084], ["O", 0.995, 0.9918, 0.6386], ["O", 0.03, 0.278, 0.9184], ["O", 0.044, 0.3338, 0.8133], ["O", 0.5205, 0.0026, 0.6391], ["Hf", 0.6566, 0.4976, 0.6627], ["O", 0.699, 0.8355, 0.9651], ["Hf", 0.005, 0.6894, 0.6689], ["Hf", 0.3655, 0.7079, 0.8663], ["N", 0.2948, 0.7615, 0.8291], ["O", 0.3301, 0.171, 0.6404], ["Hf", 0.5315, 0.7403, 0.7563], ["N", 0.3477, 0.1983, 0.9595], ["O", 0.3467, 0.7687, 0.9062], ["O", 0.3623, 0.6195, 0.7319], ["O", 0.9237, 0.0429, 0.8413], ["Hf", 0.8243, 0.3036, 0.9363], ["Hf", 0.8821, 0.1177, 0.801], ["O", 0.5022, 0.9995, 0.9637], ["O", 0.4074, 0.3771, 0.8336], ["La", 0.1288, 0.1488, 0.6725], ["La", 0.9428, 0.3491, 0.6776], ["O", 0.6731, 0.3323, 0.9615], ["O", 0.8148, 0.6406, 0.9649], ["N", 0.158, 0.3473, 0.6447], ["O", 0.6641, 0.8212, 0.6392], ["O", 0.022, 0.0343, 0.9639], ["O", 0.0972, 0.9171, 0.8139], ["O", 0.6693, 0.4432, 0.7921], ["La", 0.3221, 0.9797, 0.9314], ["La", 0.6847, 0.9697, 0.6735], ["O", 0.7128, 0.2329, 0.7123], ["O", 0.9913, 0.5208, 0.6402], ["O", 0.9257, 0.5305, 0.8309], ["O", 0.3749, 0.0467, 0.8794], ["O", 0.834, 0.662, 0.6386], ["Hf", 0.1199, 0.5542, 0.8184], ["N", 0.7479, 0.1834, 0.7791], ["O", 0.3377, 0.6845, 0.6402], ["N", 0.8128, 0.5978, 0.6962]]}, "structure_after_r2scan": {"lattice_angstrom": [[9.228, 5.328, 0.0], [-9.228, 5.328, 0.0], [0.0, 0.0, 45.431]], "sites_fractional": [["Si", 0.9961, 0.5016, 0.6033], ["Si", 0.1628, 0.8309, 0.6022], ["Si", 0.9956, 0.9967, 0.6027], ["Si", 0.1615, 0.3344, 0.6063], ["Si", 0.3321, 0.67, 0.6039], ["Si", 0.329, 0.1664, 0.6039], ["Si", 0.4965, 0.5017, 0.6026], ["Si", 0.6639, 0.8293, 0.6027], ["Si", 0.5023, 0.9986, 0.6027], ["Si", 0.665, 0.3316, 0.6031], ["Si", 0.8304, 0.665, 0.6019], ["Si", 0.8311, 0.1644, 0.6041], ["C", 0.1642, 0.6657, 0.5894], ["C", 0.3326, 0.9995, 0.5904], ["C", 0.1636, 0.1674, 0.5902], ["C", 0.3296, 0.5003, 0.5904], ["C", 0.499, 0.8324, 0.5889], ["C", 0.4976, 0.3329, 0.5903], ["C", 0.6646, 0.6647, 0.5887], ["C", 0.8301, 0.9987, 0.5894], ["C", 0.6662, 0.1667, 0.5897], ["C", 0.8298, 0.4982, 0.5889], ["C", 0.9973, 0.8312, 0.5888], ["C", 0.9964, 0.3336, 0.5907], ["Si", 0.1663, 0.6661, 0.5479], ["Si", 0.3332, 0.9998, 0.5482], ["Si", 0.1663, 0.1674, 0.5485], ["Si", 0.3322, 0.4997, 0.5484], ["Si", 0.4997, 0.833, 0.5477], ["Si", 0.4994, 0.3331, 0.5481], ["Si", 0.6663, 0.6663, 0.5475], ["Si", 0.8327, 0.0001, 0.548], ["Si", 0.667, 0.1669, 0.5479], ["Si", 0.8327, 0.4994, 0.5476], ["Si", 0.9994, 0.8328, 0.5475], ["Si", 0.9995, 0.3332, 0.5485], ["C", 0.1667, 0.5, 0.534], ["C", 0.3333, 0.8333, 0.534], ["C", 0.1667, 1.0, 0.534], ["C", 0.3333, 0.3333, 0.534], ["C", 0.5, 0.6667, 0.534], ["C", 0.5, 0.1667, 0.534], ["C", 0.6667, 0.5, 0.534], ["C", 0.8333, 0.8333, 0.534], ["C", 0.6667, 1.0, 0.534], ["C", 0.8333, 0.3333, 0.534], ["C", 0.0, 0.6667, 0.534], ["C", 0.0, 0.1667, 0.534], ["Si", 0.1667, 0.5, 0.4924], ["Si", 0.3333, 0.8333, 0.4924], ["Si", 0.1667, 1.0, 0.4924], ["Si", 0.3333, 0.3333, 0.4924], ["Si", 0.5, 0.6667, 0.4924], ["Si", 0.5, 0.1667, 0.4924], ["Si", 0.6667, 0.5, 0.4924], ["Si", 0.8333, 0.8333, 0.4924], ["Si", 0.6667, 1.0, 0.4924], ["Si", 0.8333, 0.3333, 0.4924], ["Si", 0.0, 0.6667, 0.4924], ["Si", 0.0, 0.1667, 0.4924], ["C", 0.1667, 0.6667, 0.4785], ["C", 0.3333, 0.0, 0.4785], ["C", 0.1667, 0.1667, 0.4785], ["C", 0.3333, 0.5, 0.4785], ["C", 0.5, 0.8333, 0.4785], ["C", 0.5, 0.3333, 0.4785], ["C", 0.6667, 0.6667, 0.4785], ["C", 0.8333, 0.0, 0.4785], ["C", 0.6667, 0.1667, 0.4785], ["C", 0.8333, 0.5, 0.4785], ["C", 0.0, 0.8333, 0.4785], ["C", 0.0, 0.3333, 0.4785], ["Si", 0.1667, 0.6667, 0.4369], ["Si", 0.3333, 0.0, 0.4369], ["Si", 0.1667, 0.1667, 0.4369], ["Si", 0.3333, 0.5, 0.4369], ["Si", 0.5, 0.8333, 0.4369], ["Si", 0.5, 0.3333, 0.4369], ["Si", 0.6667, 0.6667, 0.4369], ["Si", 0.8333, 0.0, 0.4369], ["Si", 0.6667, 0.1667, 0.4369], ["Si", 0.8333, 0.5, 0.4369], ["Si", 0.0, 0.8333, 0.4369], ["Si", 0.0, 0.3333, 0.4369], ["C", 1.0, 0.5, 0.4232], ["C", 0.1667, 0.8333, 0.4232], ["C", 0.0, 0.0, 0.4232], ["C", 0.1667, 0.3333, 0.4232], ["C", 0.3333, 0.6667, 0.4232], ["C", 0.3333, 0.1667, 0.4232], ["C", 0.5, 0.5, 0.4232], ["C", 0.6667, 0.8333, 0.4232], ["C", 0.5, 1.0, 0.4232], ["C", 0.6667, 0.3333, 0.4232], ["C", 0.8333, 0.6667, 0.4232], ["C", 0.8333, 0.1667, 0.4232], ["Si", 1.0, 0.5, 0.3815], ["Si", 0.1667, 0.8333, 0.3815], ["Si", 0.0, 0.0, 0.3815], ["Si", 0.1667, 0.3333, 0.3815], ["Si", 0.3333, 0.6667, 0.3815], ["Si", 0.3333, 0.1667, 0.3815], ["Si", 0.5, 0.5, 0.3815], ["Si", 0.6667, 0.8333, 0.3815], ["Si", 0.5, 1.0, 0.3815], ["Si", 0.6667, 0.3333, 0.3815], ["Si", 0.8333, 0.6667, 0.3815], ["Si", 0.8333, 0.1667, 0.3815], ["C", 0.1667, 0.6667, 0.3676], ["C", 0.3333, 0.0, 0.3676], ["C", 0.1667, 0.1667, 0.3676], ["C", 0.3333, 0.5, 0.3676], ["C", 0.5, 0.8333, 0.3676], ["C", 0.5, 0.3333, 0.3676], ["C", 0.6667, 0.6667, 0.3676], ["C", 0.8333, 0.0, 0.3676], ["C", 0.6667, 0.1667, 0.3676], ["C", 0.8333, 0.5, 0.3676], ["C", 0.0, 0.8333, 0.3676], ["C", 0.0, 0.3333, 0.3676], ["H", 0.1667, 0.6667, 0.3441], ["H", 0.3333, 0.0, 0.3441], ["H", 0.1667, 0.1667, 0.3441], ["H", 0.3333, 0.5, 0.3441], ["H", 0.5, 0.8333, 0.3441], ["H", 0.5, 0.3333, 0.3441], ["H", 0.6667, 0.6667, 0.3441], ["H", 0.8333, 0.0, 0.3441], ["H", 0.6667, 0.1667, 0.3441], ["H", 0.8333, 0.5, 0.3441], ["H", 0.0, 0.8333, 0.3441], ["H", 0.0, 0.3333, 0.3441], ["Si", 0.9986, 0.4955, 0.9997], ["Si", 0.1615, 0.8295, 0.9984], ["Si", 0.0065, 0.0071, 0.9996], ["Si", 0.1718, 0.3372, 0.0009], ["Si", 0.3377, 0.6697, 0.9998], ["Si", 0.3396, 0.1719, 0.9977], ["Si", 0.5011, 0.5064, 0.0016], ["Si", 0.6751, 0.8326, 0.0006], ["Si", 0.5024, 0.9978, 0.9995], ["Si", 0.6694, 0.3325, 0.0009], ["Si", 0.8277, 0.6585, 0.0002], ["Si", 0.8345, 0.1642, 0.0001], ["C", 0.1659, 0.6652, 0.0126], ["C", 0.3332, 0.9992, 0.0118], ["C", 0.1732, 0.1703, 0.0137], ["C", 0.3347, 0.5032, 0.0148], ["C", 0.5056, 0.8342, 0.0136], ["C", 0.5042, 0.3367, 0.0132], ["C", 0.6682, 0.6662, 0.0153], ["C", 0.8381, 0.0021, 0.0139], ["C", 0.6678, 0.1658, 0.0136], ["C", 0.8351, 0.4969, 0.0142], ["C", 0.9973, 0.8327, 0.0124], ["C", 0.001, 0.3316, 0.0136], ["Si", 0.1662, 0.6662, 0.0548], ["Si", 0.3328, 0.9998, 0.0544], ["Si", 0.1681, 0.1671, 0.0552], ["Si", 0.3335, 0.5008, 0.0558], ["Si", 0.501, 0.8333, 0.0552], ["Si", 0.5006, 0.3336, 0.0553], ["Si", 0.6669, 0.6667, 0.056], ["Si", 0.8343, 0.0005, 0.0554], ["Si", 0.6668, 0.1664, 0.0554], ["Si", 0.8337, 0.4993, 0.0556], ["Si", 0.9992, 0.8332, 0.0547], ["Si", 1.0, 0.3329, 0.0553], ["C", 0.1667, 0.5, 0.0692], ["C", 0.3333, 0.8333, 0.0692], ["C", 0.1667, 1.0, 0.0692], ["C", 0.3333, 0.3333, 0.0692], ["C", 0.5, 0.6667, 0.0692], ["C", 0.5, 0.1667, 0.0692], ["C", 0.6667, 0.5, 0.0692], ["C", 0.8333, 0.8333, 0.0692], ["C", 0.6667, 1.0, 0.0692], ["C", 0.8333, 0.3333, 0.0692], ["C", 0.0, 0.6667, 0.0692], ["C", 0.0, 0.1667, 0.0692], ["Si", 0.1667, 0.5, 0.1108], ["Si", 0.3333, 0.8333, 0.1108], ["Si", 0.1667, 1.0, 0.1108], ["Si", 0.3333, 0.3333, 0.1108], ["Si", 0.5, 0.6667, 0.1108], ["Si", 0.5, 0.1667, 0.1108], ["Si", 0.6667, 0.5, 0.1108], ["Si", 0.8333, 0.8333, 0.1108], ["Si", 0.6667, 1.0, 0.1108], ["Si", 0.8333, 0.3333, 0.1108], ["Si", 0.0, 0.6667, 0.1108], ["Si", 0.0, 0.1667, 0.1108], ["C", 0.1667, 0.6667, 0.1247], ["C", 0.3333, 0.0, 0.1247], ["C", 0.1667, 0.1667, 0.1247], ["C", 0.3333, 0.5, 0.1247], ["C", 0.5, 0.8333, 0.1247], ["C", 0.5, 0.3333, 0.1247], ["C", 0.6667, 0.6667, 0.1247], ["C", 0.8333, 0.0, 0.1247], ["C", 0.6667, 0.1667, 0.1247], ["C", 0.8333, 0.5, 0.1247], ["C", 0.0, 0.8333, 0.1247], ["C", 0.0, 0.3333, 0.1247], ["Si", 0.1667, 0.6667, 0.1663], ["Si", 0.3333, 0.0, 0.1663], ["Si", 0.1667, 0.1667, 0.1663], ["Si", 0.3333, 0.5, 0.1663], ["Si", 0.5, 0.8333, 0.1663], ["Si", 0.5, 0.3333, 0.1663], ["Si", 0.6667, 0.6667, 0.1663], ["Si", 0.8333, 0.0, 0.1663], ["Si", 0.6667, 0.1667, 0.1663], ["Si", 0.8333, 0.5, 0.1663], ["Si", 0.0, 0.8333, 0.1663], ["Si", 0.0, 0.3333, 0.1663], ["C", 1.0, 0.5, 0.18], ["C", 0.1667, 0.8333, 0.18], ["C", 0.0, 0.0, 0.18], ["C", 0.1667, 0.3333, 0.18], ["C", 0.3333, 0.6667, 0.18], ["C", 0.3333, 0.1667, 0.18], ["C", 0.5, 0.5, 0.18], ["C", 0.6667, 0.8333, 0.18], ["C", 0.5, 1.0, 0.18], ["C", 0.6667, 0.3333, 0.18], ["C", 0.8333, 0.6667, 0.18], ["C", 0.8333, 0.1667, 0.18], ["Si", 1.0, 0.5, 0.2217], ["Si", 0.1667, 0.8333, 0.2217], ["Si", 0.0, 0.0, 0.2217], ["Si", 0.1667, 0.3333, 0.2217], ["Si", 0.3333, 0.6667, 0.2217], ["Si", 0.3333, 0.1667, 0.2217], ["Si", 0.5, 0.5, 0.2217], ["Si", 0.6667, 0.8333, 0.2217], ["Si", 0.5, 1.0, 0.2217], ["Si", 0.6667, 0.3333, 0.2217], ["Si", 0.8333, 0.6667, 0.2217], ["Si", 0.8333, 0.1667, 0.2217], ["C", 0.1667, 0.6667, 0.2356], ["C", 0.3333, 0.0, 0.2356], ["C", 0.1667, 0.1667, 0.2356], ["C", 0.3333, 0.5, 0.2356], ["C", 0.5, 0.8333, 0.2356], ["C", 0.5, 0.3333, 0.2356], ["C", 0.6667, 0.6667, 0.2356], ["C", 0.8333, 0.0, 0.2356], ["C", 0.6667, 0.1667, 0.2356], ["C", 0.8333, 0.5, 0.2356], ["C", 0.0, 0.8333, 0.2356], ["C", 0.0, 0.3333, 0.2356], ["H", 0.1667, 0.6667, 0.2591], ["H", 0.3333, 0.0, 0.2591], ["H", 0.1667, 0.1667, 0.2591], ["H", 0.3333, 0.5, 0.2591], ["H", 0.5, 0.8333, 0.2591], ["H", 0.5, 0.3333, 0.2591], ["H", 0.6667, 0.6667, 0.2591], ["H", 0.8333, 0.0, 0.2591], ["H", 0.6667, 0.1667, 0.2591], ["H", 0.8333, 0.5, 0.2591], ["H", 0.0, 0.8333, 0.2591], ["H", 0.0, 0.3333, 0.2591], ["La", 0.8693, 0.8234, 0.7242], ["O", 0.0941, 0.5918, 0.6928], ["O", 0.6681, 0.3366, 0.6401], ["O", 0.1544, 0.8248, 0.6387], ["La", 0.6136, 0.8954, 0.9284], ["N", 0.3827, 0.3478, 0.907], ["O", 0.5024, 0.5112, 0.6393], ["La", 0.1276, 0.9319, 0.8635], ["O", 0.5046, 0.0938, 0.8217], ["O", 0.8257, 0.1596, 0.6408], ["O", 0.3581, 0.5477, 0.7909], ["O", 0.6605, 0.144, 0.9098], ["La", 0.9279, 0.6725, 0.7981], ["O", 0.7777, 0.1881, 0.8416], ["Hf", 0.6965, 0.2606, 0.8096], ["O", 0.0484, 0.8203, 0.7569], ["Hf", 0.5153, 0.9122, 0.8117], ["O", 0.1087, 0.321, 0.7064], ["O", 0.6876, 0.877, 0.8083], ["O", 0.0114, 0.0848, 0.7705], ["Hf", 0.5315, 0.3927, 0.9407], ["O", 0.1459, 0.8213, 0.9622], ["O", 0.4991, 0.5173, 0.9654], ["La", 0.9107, 0.811, 0.933], ["O", 0.0925, 0.5727, 0.7759], ["O", 0.4426, 0.8516, 0.7698], ["La", 0.1841, 0.5304, 0.9305], ["N", 0.7874, 0.8808, 0.8974], ["O", 0.8204, 0.6883, 0.8467], ["Hf", 0.4799, 0.4479, 0.795], ["O", 0.8268, 0.1623, 0.9633], ["La", 0.9995, 0.2619, 0.8666], ["O", 0.2064, 0.4991, 0.86], ["La", 0.2257, 0.0456, 0.7772], ["O", 0.1028, 0.8596, 0.6956], ["O", 0.3514, 0.3051, 0.7667], ["La", 0.3486, 0.9951, 0.6684], ["O", 0.5373, 0.6332, 0.8622], ["Hf", 0.5807, 0.1194, 0.8689], ["O", 0.6506, 0.8699, 0.732], ["La", 0.2014, 0.7394, 0.7317], ["O", 0.9168, 0.4156, 0.8997], ["La", 0.3208, 0.5256, 0.6728], ["O", 0.0155, 0.7206, 0.8919], ["Hf", 0.5869, 0.0398, 0.7399], ["O", 0.5742, 0.9145, 0.8591], ["O", 0.4885, 0.3729, 0.6935], ["La", 0.6102, 0.3709, 0.7321], ["O", 0.3422, 0.6752, 0.9641], ["O", 0.9812, 0.4708, 0.9627], ["Hf", 0.515, 0.4327, 0.8724], ["O", 0.1388, 0.0218, 0.9112], ["O", 0.6481, 0.3364, 0.8586], ["La", 0.1558, 0.3584, 0.7536], ["O", 0.181, 0.3474, 0.965], ["O", 0.6881, 0.5023, 0.9036], ["O", 0.8936, 0.9969, 0.6958], ["O", 0.4521, 0.1141, 0.7499], ["Hf", 0.746, 0.8345, 0.856], ["Hf", 0.8623, 0.5403, 0.874], ["Hf", 0.1809, 0.1975, 0.9351], ["O", 0.6195, 0.6066, 0.7626], ["O", 0.437, 0.9106, 0.7072], ["O", 0.9878, 0.9838, 0.638], ["O", 0.0659, 0.2749, 0.9132], ["O", 0.043, 0.3084, 0.8087], ["O", 0.5149, 0.999, 0.6389], ["Hf", 0.6466, 0.482, 0.6626], ["O", 0.7014, 0.8319, 0.9652], ["Hf", 0.9958, 0.6825, 0.6682], ["Hf", 0.3852, 0.6958, 0.8655], ["N", 0.3231, 0.7475, 0.8274], ["O", 0.3247, 0.162, 0.6402], ["Hf", 0.5011, 0.7043, 0.7554], ["N", 0.3567, 0.1951, 0.9593], ["O", 0.3604, 0.7528, 0.9054], ["O", 0.3412, 0.5928, 0.7291], ["O", 0.9341, 0.0262, 0.8406], ["Hf", 0.8149, 0.3032, 0.9377], ["Hf", 0.8814, 0.0909, 0.8008], ["O", 0.5082, 0.9956, 0.9636], ["O", 0.4161, 0.3529, 0.8333], ["La", 0.1177, 0.1369, 0.6717], ["La", 0.9302, 0.3401, 0.6768], ["O", 0.6718, 0.3287, 0.9626], ["O", 0.8047, 0.6282, 0.9651], ["N", 0.153, 0.3384, 0.6441], ["O", 0.6583, 0.8156, 0.6384], ["O", 0.025, 0.03, 0.9635], ["O", 0.1153, 0.8903, 0.8146], ["O", 0.6684, 0.4182, 0.7909], ["La", 0.3271, 0.9712, 0.9317], ["La", 0.6764, 0.958, 0.6728], ["O", 0.7046, 0.2024, 0.712], ["O", 0.9866, 0.5148, 0.6397], ["O", 0.9634, 0.5235, 0.8343], ["O", 0.3762, 0.0285, 0.8793], ["O", 0.8255, 0.6529, 0.6386], ["Hf", 0.159, 0.5409, 0.8152], ["N", 0.7225, 0.1326, 0.7805], ["O", 0.3345, 0.6817, 0.6397], ["N", 0.8011, 0.579, 0.6964]]}, "definitions": "The barrier for holes is the channel's valence edge less the insulator's, and that for electrons is the insulator's conduction edge less the channel's. By our own rule, the glass's valence edge passes over one filled level for every 20 anions, which in oxides usually puts it 0.2 to 0.7 eV under the highest, and with nitrogen can put it further. Its conduction edge passes over up to as many empty levels that are spread over fewer than ten atoms.", "run_times": ["r²SCAN and HSE06 on the channel's crystal (8 atoms): 8 s on 16 vCPUs (Intel Xeon).", "melt, quench and vibrations of the glass with PET-MAD, 6 runs (96 atoms): 1,494 to 1,946 s each on 4 vCPUs (AMD EPYC).", "r²SCAN relaxation of the glass in the DFT code, 6 runs (96 atoms): 214 to 1,687 s each on 16 vCPUs (Intel Xeon).", "levels of the glass in the DFT code, once with HSE06 and twice with dielectric-dependent PBE0, 6 runs (96 atoms): 735 to 1,010 s each on 16 vCPUs (Intel Xeon).", "melt and quench of the insulator on the channel with PET-MAD, 10 runs (270 atoms): 525 to 1,299 s each on 16 vCPUs (AMD EPYC, Intel Xeon).", "r²SCAN relaxation of the stack in the DFT code, 10 runs (366 atoms): 244 to 863 s each on 16 vCPUs (Intel Xeon)."]}